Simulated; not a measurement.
{"material": "amorphous Ge₃₃Te₆₁Se₆", "nominal_atomic_percent": {"Ge": 33.0, "Se": 6.0, "Te": 61.0}, "how_its_cells_were_made": "A learned potential (a NEP) cooled 6 melts of about 100 atoms (starting temperature 1200 K) at 0.7 to 2.1 K/ps, under 0.3 GPa, and another, PET-MAD, annealed them. VASP, in r²SCAN+rVV10 without spin, then relaxed each glass's atoms and volume at 0 K. The melts were cooled under a load, which was chosen to bring six trial glasses near their measured densities. So fast a quench leaves more disorder than a real glass has, and the composition may really crystallise or unmix.", "cell": "Number 4 of 6. One cell's values scatter about the glass's.", "atoms_in_the_cell": {"Ge": 33, "Se": 6, "Te": 61}, "structure": {"method": "A learned potential's quench, last relaxed in r²SCAN+rVV10 by our DFT code.", "cubic_cell_side_angstrom": 14.947, "positions_angstrom": {"Ge": [[7.29, 6.42, 6.62], [12.91, 12.0, 6.22], [6.97, 0.33, 3.57], [4.02, 10.0, 5.68], [13.86, 2.43, 2.82], [0.21, 3.4, 9.57], [9.98, 8.1, 11.56], [6.32, 2.92, 9.05], [5.84, 3.47, 12.38], [6.28, 11.9, 3.49], [5.26, 7.19, 3.48], [9.4, 9.61, 3.87], [9.62, 13.4, 4.97], [13.0, 7.12, 9.11], [0.54, 4.65, 6.03], [6.12, 14.61, 9.94], [0.78, 10.11, 7.74], [5.1, 12.04, 12.61], [11.36, 9.92, 14.89], [9.15, 2.98, 4.36], [5.33, 6.49, 14.69], [7.75, 10.82, 11.0], [12.42, 0.63, 6.4], [1.91, 4.92, 13.67], [6.74, 3.12, 0.94], [14.03, 7.44, 14.46], [12.2, 2.01, 11.91], [10.11, 5.12, 9.51], [10.16, 2.43, 0.24], [3.2, 14.42, 2.46], [0.15, 6.26, 2.9], [10.46, 13.14, 8.64], [1.72, 12.94, 13.45]], "Se": [[14.63, 10.44, 5.62], [5.12, 6.15, 5.66], [1.18, 6.8, 4.93], [11.14, 6.59, 7.75], [13.32, 9.57, 13.59], [6.88, 13.61, 5.26]], "Te": [[3.68, 9.29, 3.19], [5.36, 0.88, 7.77], [6.64, 9.95, 5.85], [3.28, 12.51, 5.76], [0.24, 0.6, 4.19], [11.89, 9.45, 2.51], [12.08, 6.5, 11.48], [6.27, 2.68, 4.24], [0.68, 3.97, 1.72], [7.57, 1.76, 11.13], [1.91, 12.11, 9.06], [2.94, 1.44, 4.15], [12.74, 13.14, 12.77], [2.81, 8.46, 7.45], [4.04, 14.16, 11.42], [14.32, 2.06, 13.48], [1.83, 12.32, 3.32], [8.16, 4.08, 7.55], [0.25, 6.59, 12.32], [12.28, 3.69, 4.43], [5.67, 14.07, 1.58], [6.01, 8.87, 0.39], [9.11, 6.35, 4.83], [12.45, 1.13, 0.86], [7.45, 12.61, 8.97], [4.72, 4.6, 10.28], [12.38, 6.42, 3.1], [1.3, 1.79, 7.85], [4.29, 2.52, 14.19], [9.32, 4.27, 1.91], [10.56, 3.77, 12.96], [13.38, 13.66, 8.18], [10.39, 10.47, 10.65], [9.33, 8.48, 14.07], [9.54, 0.52, 3.05], [0.42, 5.88, 8.59], [8.14, 0.95, 14.58], [1.8, 0.23, 0.3], [3.64, 11.61, 14.71], [7.69, 7.64, 2.45], [8.8, 11.75, 2.39], [7.97, 6.68, 10.58], [11.06, 12.52, 14.93], [2.08, 10.39, 11.2], [7.59, 12.45, 13.09], [7.25, 8.43, 8.31], [0.04, 13.07, 0.69], [12.1, 5.75, 0.37], [1.65, 2.89, 11.74], [2.97, 3.78, 6.92], [10.57, 11.0, 6.71], [3.65, 6.75, 12.76], [0.86, 8.13, 1.28], [10.88, 14.69, 11.49], [13.77, 9.59, 9.38], [7.42, 5.02, 13.86], [4.43, 5.25, 1.88], [12.46, 13.68, 4.26], [4.9, 9.98, 11.01], [9.77, 0.36, 7.15], [12.65, 2.72, 9.44]]}}, "density": {"method": "The volume that VASP's r²SCAN+rVV10 gave after the learned potential's quench.", "known_error": "It was about 4% under the measured density in 32 chalcogenide glasses and films.", "g_per_cm3": 5.3}, "thermal_conductivity": {"method": "Calculated by the harmonic theory of Allen and Feldman, in r²SCAN+rVV10 without spin, by our plane-wave PAW DFT code. That relaxed the cell's atoms again at its volume, to 0.003 eV/Å, and found its force constants by perturbation theory, at 300 eV and Γ. They were interpolated to 4×4×4 wavevectors. The long-ranged forces of the Born charges are left out in this cell, where the filled and empty levels at that k-point, which may be a defect's, lie within 0.5 eV, and the levels there are smeared by 0.05 eV. A mode's diffusivity sums its couplings to the others by the heat flux, and we gave that sum's delta function a Gaussian's standard deviation of 0.29 meV, which is four spacings of the lower half of the modes. The modes have Bose–Einstein statistics, and the structure is frozen at every temperature. Anharmonicity, the long free paths of sound waves, any electrons' heat and a film's interfaces are left out.", "known_error": "It usually reads low, and it failed its check on changes. For about 35 chalcogenide glasses and films at room temperature, it gave a median of about 0.75 of the measured value, and 0.6 to 1.15 for eight in ten. Most bulk selenides read about 0.7, as did Ge₂Sb₂Te₅, the best-measured film, while one laboratory's films and two Te-rich glasses mostly read high. It followed the changes among bulk Ge–Ga–Se glasses, but among like tellurides it did worse than assuming none. Other temperatures are unchecked, and many such glasses soften or crystallise below 600 K.", "at_300_k_w_per_m_k": 0.132, "along_x_y_and_z_at_300_k_w_per_m_k": [0.142, 0.118, 0.138], "by_temperature_w_per_m_k": {"100 K": 0.124, "150 K": 0.129, "200 K": 0.131, "250 K": 0.132, "300 K": 0.132, "400 K": 0.133, "500 K": 0.133, "600 K": 0.133}}, "notes_on_the_results": {"remarks": ["1 of the 6 melts showed Bragg peaks at first, and ended amorphous only when cooled again, faster."]}, "run_times": ["r²SCAN+rVV10 relaxation, perturbation theory and Allen–Feldman sums in our DFT code (100 atoms): 2,559 s on 16 vCPUs (AMD EPYC)."]}